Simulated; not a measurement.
{"formula": "Li2SrSiSe4", "space_group": "I-42m", "property": "Bader charges", "method": {"name": "r²SCAN, with Bader's analysis of the density", "program": "our DFT code", "known_error": "In our tests on over 100 crystals, our DFT code's and VASP's mean charges of an element differed by 0.01 e in the median, and by about 0.3 e at most, in perchlorates, where our DFT code's match a calculation with all the electrons."}, "notes": ["A Bader charge is not an oxidation state: in a salt it's usually smaller, and in an alloy it also counts how the atoms share the space.", "Our own script averages the atoms' charges, and gives any maximum of the density on a bond between two like atoms of a non-metal or metalloid to those atoms.", "The remaining notes are on the crystal's structure and ground state.", "The gap in r²SCAN is typically 20 to 30% too narrow, by our tests."], "values": {"mean_charges_e": {"Li": 0.89, "Sr": 1.55, "Si": 2.28, "Se": -1.4}, "mean_basin_volumes_Å3": {"Li": 4.0, "Sr": 20.1, "Si": 7.9, "Se": 38.4}}, "structure": {"cell": {"a": 6.855, "c": 8.077}, "sites": [["Li", "4d", 0, 0.5, 0.25], ["Sr", "2a", 0, 0, 0], ["Si", "2b", 0, 0, 0.5], ["Se", "8i", 0.1929, 0.1929, 0.3394]], "relaxed_in": "r²SCAN", "starting_structure": "a calculated one, made by putting other elements into a structure from the Materials Project or the Crystallography Open Database and relaxing it with the learned potential PET-OMat"}, "ground_state": {"method": "r²SCAN", "program": "our DFT code", "energy_above_hull_meV_per_atom": 0, "magnetic_order": "none"}, "run_times": {"this_property": ["Our DFT code, r²SCAN single point with Bader charges (8 atoms, 192 k-points): 19 s on 4 vCPUs (Intel Xeon)."]}}